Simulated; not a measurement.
{"formula": "Pr3WO6Cl3", "space_group": "P6_3/m", "property": "dielectric response", "method": {"name": "r²SCAN perturbation theory, at 0 K", "program": "our DFT code", "known_error": "In our tests against measurements, in r²SCAN, electronic permittivities under 5, in transition metals' compounds, were typically 10% off (4 crystals), and static ones under 20 were 4% off (85, mostly measured at room temperature); in oxides with 4f in the core, three electronic ones were within 7% and four static ones under 30 were 1 to 22% off."}, "notes": ["The indices and the reflectance, at normal incidence, hold well below the gap and above the vibrations, and the polarisability is by Clausius and Mossotti's relation. A single permittivity is a mean over directions, and the single index and the reflectance follow from the mean electronic permittivity. The principal indices are listed lowest first, and the birefringence is their spread.", "Tensors have x along a and y in the plane of a and b, and a Born tensor is that of the atom at its site's listed position, with a row for each direction of the field.", "The listed frequencies are harmonic, at Γ and transverse, with each degenerate set given once. Stability away from Γ wasn't calculated.", "The values leave out spin–orbit coupling.", "The remaining notes are on the crystal's structure and ground state.", "Pr is calculated as trivalent, with its 4f electrons held in the core, so their moment and levels are left out. Its PAW file is pslibrary's, regenerated with an added f projector that was set by agreement with VASP.", "Pr's filled 4f level can really lie above the anions' bands, and narrow the gap greatly.", "The gap in r²SCAN is usually too narrow, unless a real 4f level lies inside it.", "The ground state's values with spin–orbit coupling are our DFT code's without it, plus the changes that VASP finds in r²SCAN, since our DFT code can't add it with our PAW files that hold 4f electrons in the core."], "structure": {"cell": {"a": 9.366, "c": 5.401}, "sites": [["Pr", "6h", 0.4045, 0.0905, 0.25], ["W", "2c", "1/3", "2/3", 0.25], ["O", "12i", 0.1624, 0.5255, 0.0211], ["Cl", "6h", 0.0478, 0.8073, 0.25]], "relaxed_in": "r²SCAN", "starting_structure": "a calculated one from the Materials Project"}, "values": {"static_permittivity": 16.0, "electronic_permittivity": 4.49, "ionic_permittivity": 11.5, "refractive_index": 2.12, "principal_refractive_indices": [2.087, 2.087, 2.18], "birefringence": 0.094, "reflectance_below_the_gap": 0.129, "electronic_polarisability_Å3_per_formula_unit": 26.3, "static_permittivity_tensor": [[14.9, 0, 0], [0, 14.9, 0], [0, 0, 18.3]], "electronic_permittivity_tensor": [[4.35, 0, 0], [0, 4.35, 0], [0, 0, 4.75]], "born_charges_e": [{"site": "Pr", "mean": 4.27, "tensor": [[3.71, 0.09, 0], [0.26, 4.69, 0], [0, 0, 4.39]]}, {"site": "W", "mean": 6.16, "tensor": [[5.16, 0.19, 0], [-0.19, 5.16, 0], [0, 0, 8.17]]}, {"site": "O", "mean": -2.46, "tensor": [[-2.32, -0.51, -0.52], [-0.56, -2.25, -0.36], [-0.77, -0.4, -2.82]]}, {"site": "Cl", "mean": -1.39, "tensor": [[-1.5, -0.48, 0], [-0.43, -1.2, 0], [0, 0, -1.48]]}], "infrared_active_frequencies_cm-1": [118, 135, 149, 159, 165, 216, 265, 335, 392, 525, 590, 613], "permittivity_that_each_adds": [2.04, 0.04, 1.17, 2.42, 1.59, 0.67, 0.02, 1.85, 1.09, 0.12, 0.19, 0.33], "other_optical_frequencies_cm-1": [81, 91, 92, 98, 101, 114, 114, 140, 150, 153, 155, 171, 171, 175, 193, 200, 204, 205, 208, 223, 224, 237, 289, 308, 315, 343, 356, 374, 453, 487, 514, 561, 565, 595, 617, 659, 778, 781], "highest_polar_longitudinal_frequency_cm-1": 667}, "ground_state": {"method": "r²SCAN", "program": "our DFT code", "energy_above_hull_meV_per_atom": 0, "magnetic_order_without_4f_moments": "none"}, "notes_on_the_results": {"notes": ["Of the 11.5 that the ions add to the mean permittivity, 2.42 comes from the vibration at 159 cm⁻¹ (kinetic energy 41% Pr, 34% Cl, 14% O and 11% W), 2.04 from that at 118 cm⁻¹ (76% Pr and 18% Cl) and 1.85 from that at 335 cm⁻¹ (83% O and 16% W). The polar vibrations' mean frequency, weighted by what each adds and taken over inverse squares, is 171 cm⁻¹.", "The lowest optical vibration's kinetic energy is 53% Pr and 41% W, and the highest one's 100% O.", "The structure's symmetry forbids piezoelectricity."]}, "run_times": {"this_property": ["Our DFT code, r²SCAN DFPT Γ-point phonons, permittivity and Born charges with their ground state (26 atoms, 45 k-points, 96-point k-mesh for the field's response in a reduced basis): 10 min on 16 vCPUs (AMD EPYC)."]}}